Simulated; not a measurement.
{"formula": "Rb4NpF10", "space_group": "I4/m", "property": "magnetic ground state among collinear orders", "method": {"name": "r²SCAN", "program": "dft", "known_error": "On compounds of Ce, Yb and the actinides in our tests, it told rightly whether a magnet has a net moment or is an antiferromagnet in 29 of 41, and gave moments to 30 of 43 that have no magnetic order."}, "notes": ["The moments are spins alone, and a site's is that within a sphere whose radius is about 0.4 of its atom's shortest bond.", "The values with spin–orbit coupling rest on a further run, with no atom moved and the spins started along c. All the others leave it out. A small change in an actinide's spin doesn't show that the coupling matters little.", "A partly filled 5f shell has several states in r²SCAN, and a calculation can end in one that is up to 0.1 eV per atom above the lowest, with another gap and another ranking of the magnetic orders.", "The moments on neptunium are the spins alone, without the orbital moment, which opposes the spin and is usually as large or larger. The real moments on neptunium, and their order, may be quite different, or they may vanish.", "r²SCAN puts the filled 5f levels of neptunium too high and the empty ones too low, so the real gap may be much wider than r²SCAN's, as it was by 1.5 to 2 eV in our tests of three dioxides."], "caution": "Some of these results are doubtful; see the notes after them.", "values": {"magnetic_order": "antiferromagnetic", "kind_of_order_is_decided_in_this_method": false, "net_moment_μB_per_formula_unit": 0.0, "site_moments_μB": {"Np": [1.02, -1.02]}, "with_spin_orbit": {"sizes_of_spin_moments_μB": {"Np": 0.93}}, "without_it_on_the_same_k_points": {"sizes_of_spin_moments_μB": {"Np": 1.02}}, "list_of_orders": [{"order": "spins opposed in none of the Np–Np pairs at 6.37 Å and all at 7.60 Å", "energy_meV_per_magnetic_atom": -1.5}, {"order": "the ground state's order (spins opposed in all of the Np–Np pairs at 6.37 Å and half at 7.60 Å)", "energy_meV_per_magnetic_atom": -0.3}, {"order": "parallel spins", "energy_meV_per_magnetic_atom": 0}, {"order": "spins opposed in none of the Np–Np pairs at 6.37 Å and half at 7.60 Å", "energy_meV_per_magnetic_atom": 0.6}]}, "structure": {"cell": {"a": 9.738, "c": 6.409}, "sites": [["Rb", "8h", 0.1931, 0.4083, 0], ["Np", "2a", 0, 0, 0], ["F", "4d", 0, 0.5, 0.25], ["F", "16i", 0.0879, 0.1545, 0.1923]], "relaxed_in": "r²SCAN", "starting_structure": "a calculated one from the Alexandria database"}, "ground_state": {"method": "r²SCAN", "program": "dft", "energy_above_hull_meV_per_atom": 6}, "notes_on_the_results": {"notes": ["By their coarse meshes of k-points, the list's energies can be several meV off.", "The magnetic order is undecided, since the lowest states are too close to rank with confidence. One of them has a net moment of 1.0 μB per formula unit, and the values are for another. Spins are opposed in all of the Np–Np pairs at 6.41 Å and in half at 7.59 Å. The spins form alternating (101) layers, 5.4 Å apart. With its spins parallel, the net moment is 1.00 μB per formula unit, which counts the spin outside the spheres too.", "This is the lowest state found from 11 collinear starts. The list's distances and energies, per Np, are from rougher runs with fewer k-points, on one structure close to the final one. With the two compared states relaxed and with the full k-points, this state lies 1.2 meV per Np below parallel spins. The order that is lowest in the list ends 3.7 meV per Np above this one.", "The starting structure's symmetry leaves electrons in a partly filled degenerate level, so strains that split it were tried too, and led to this state. Parallel spins weren't found with the same distortion, so the small difference between the two may hold more than a coupling of the spins.", "Spin–orbit coupling, which the search of orders leaves out, splits an f shell's levels by itself, so the real crystal may gain nothing by distorting."]}}